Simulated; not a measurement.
{"formula": "FrMn2F6", "space_group": "Imma", "property": "relaxed structure and formation energy", "method": {"name": "r²SCAN+U (U = 1.7 eV on Mn)", "program": "dft", "known_error": "On oxides and halides with a U in our tests, it missed measured formation enthalpies by 0.03 eV per atom and volumes by 1% on average."}, "notes": ["The values with spin–orbit coupling rest on a further run, with no atom moved and the spins started along c. All the others leave it out.", "The hull is built from a list of measured and predicted phases of these elements, in the same method. Most of those were relaxed by a learned potential and then loosely by DFT, which in a few left the potential's cell as it was.", "The energies of the metals with a U, and of O₂, F₂ and Cl₂, each have a shift that is fitted to measured formation enthalpies.", "In our tests on fluorides of Cr and Co, the method favoured the metal's higher valence by about 0.2 eV per metal atom, which bears on the energy above the hull.", "A label such as Mn1 counts that element's sites, in the structure's order.", "The formation energy is relative to bcc Fr (a calculated form, as the solid has never been made), Mn's fitted energy and F₂'s fitted energy.", "Nearly all the compounds of Fr from which the hull is built are copies of like elements' compounds, so a missing competing phase is likelier than usual.", "Francium has no stable isotope, so this crystal is radioactive.", "In our tests on five chlorides and bromides, the gap in r²SCAN with a U was up to 1.5 eV too narrow. We have tested no fluoride, whose gap may be several eV too narrow.", "r²SCAN+U can choose the wrong magnetic order, or give one to a crystal that really has none.", "With a U, an order of the d orbitals can distort a crystal far more than it really does."], "caution": "Some of these results are doubtful; see the notes after them.", "values": {"formation_energy_eV_per_atom": -2.959, "energy_above_hull_meV_per_atom": 0, "band_gap_eV": 0.21, "gap_is_direct": true, "least_direct_gap_eV": 0.21, "density_g_per_cm3": 4.92, "volume_Å3_per_atom": 16.74, "magnetic_order": "ferromagnetic", "kind_of_order_is_decided_in_this_method": true, "net_moment_μB_per_formula_unit": 9.0, "formation_energy_with_spin_orbit_eV_per_atom": -2.958, "band_gap_with_spin_orbit_eV": 0.21, "dimensions_of_bonding": 3, "is_polar": false, "nearest_neighbours_Å": {"Mn–F": 1.91, "Fr–F": 3.13}, "neighbours": {"Fr": "18 F (6 at 3.13 to 3.35 and 12 at 3.76 to 3.90 Å)", "Mn1": "6 F (4 at 1.91 and 2 at 2.09 Å) [MnF₆ octahedron]", "Mn2": "6 F (2 at 2.02 and 4 at 2.08 Å) [MnF₆ octahedron]", "F1": "2 Mn at 2.02 Å (134° apart) and 1 Fr at 3.15 Å", "F2": "2 Mn at 2.09 Å (136° apart) and 3 Fr (1 at 3.13 and 2 at 3.76 Å)", "F3": "2 Mn at 1.91 and 2.08 Å (140° apart) and 1 Fr at 3.35 Å"}, "shortest_distances_of_other_pairs_Å": {"Mn–Mn": 3.72}, "lowest_mixture_of_other_formulas": [{"formula": "FrMnF4", "space_group": "P2/c", "share_of_atoms": 0.667, "formation_energy_eV_per_atom": -2.946, "structure_is_by_analogy": true}, {"formula": "MnF2", "space_group": "P4_2/mnm", "share_of_atoms": 0.333, "formation_energy_eV_per_atom": -2.953, "structure_is_from": "the Materials Project"}], "energy_above_that_mixture_meV_per_atom": -10}, "structure": {"cell": {"a": 7.437, "b": 7.733, "c": 10.482}, "sites": [["Fr", "4e", 0, 0.25, 0.6268], ["Mn", "4a", 0, 0, 0], ["Mn", "4c", 0.25, 0.25, 0.25], ["F", "4e", 0, 0.25, 0.326], ["F", "4e", 0, 0.25, 0.9255], ["F", "16j", 0.1823, 0.0565, 0.1208]], "relaxed_in": "r²SCAN+U (U = 1.7 eV on Mn)", "before_relaxation": {"source": "a guess, made by putting other elements into another crystal's structure, with its cell estimated from like compounds, by learned potentials and a fit to DFT's volumes", "space_group": "Fd-3m", "origin_choice": 2, "cell": {"a": 10.682}, "sites": [["Fr", "8a", 0.125, 0.125, 0.125], ["Mn", "16d", 0.5, 0.5, 0.5], ["F", "48f", 0.4337, 0.125, 0.125]]}}, "notes_on_the_results": {"notes": ["Through its 6 F, each Mn shares corners with 6 Mn (Mn–F–Mn 134 to 140°). That count leaves out Fr.", "The relaxed crystal is itself among the listed phases, one built by analogy with a form of CsNi₂F₆.", "Occupations of the d shells' natural orbitals, out of 1 for each spin, with U = 1.7 eV on Mn: Mn2, majority 1.00 × 3, 0.94, 0.92 and minority 0.09, 0.07, 0.03 × 2, 0.02; Mn1, majority 1.00 × 2, 0.99 × 2, 0.48 and minority 0.16, 0.12, 0.06, 0.05 × 2.", "The electrons with a U may settle in several states, and this is the lowest that a search found in this cell. The orbitals with a U have less symmetry than the starting structure, and the atoms were free to follow.", "The band gap is direct, at the zone-boundary point k = (0, 0, 1). Both edges of the gap belong to the majority spin. Here k is in the reciprocal axes of the conventional cell.", "Spin–orbit coupling changes the gap by at most a third, and on average narrows the direct gaps by under a third of the least one, so the bands are taken not to be inverted by it.", "The search for its ground state included starts in which octahedra of Mn had been given a Jahn–Teller distortion, and the lowest state came from those. Other distortions weren't searched for, so the crystal may be unstable against one.", "Its competing phases had fewer starts in their searches, so one with Mn may have a lower state too, which would raise the energy above the hull."]}, "run_times": {"relaxation_and_ground_state": ["r²SCAN+U single point, 15 runs (18 atoms, spin-polarised): from 10 s (16 k-points, light settings) to 3.0 min (36 k-points) on 4 vCPUs (Intel Xeon), summing to 10 min.", "r²SCAN+U single point, 34 runs (spin-polarised): from 16 s (18 atoms, 7×7×7 k-mesh) to 4.9 min (36 atoms, 64 k-points) on 16 vCPUs, summing to 44 min.", "r²SCAN+U search for the lowest filling of the orbitals, 4 runs (spin-polarised, light settings): from 12 s (18 atoms, 2×2×2 k-mesh) to 64 s (18 atoms, 12 k-points) on 4 vCPUs (Intel Xeon), summing to 2.8 min.", "r²SCAN+U search for the lowest filling of the orbitals (18 atoms, 12 k-points, spin-polarised, light settings): 21 s on 16 vCPUs (Intel Xeon).", "r²SCAN+U relaxation, 12 runs (spin-polarised): from 48 s (18 atoms, 5×5×5 k-mesh, 4 steps) to 50 min (18 atoms, 5×5×5 k-mesh, 30 steps) on 16 vCPUs (Intel Xeon), summing to 2.8 h.", "r²SCAN+U single point with band energies, 3 runs (18 atoms, spin-polarised): from 34 s (48 k-points, bands at 17 k-points) to 6.9 min (7×7×7 k-mesh, bands at 229 k-points) on 16 vCPUs (Intel Xeon), summing to 10 min.", "r²SCAN+U+SOC single point with band energies, 2 runs (18 atoms, 48 k-points): 3.6 min (bands at 17 k-points) and 31 min (with a search for the band edges over many further k-points) on 16 vCPUs (Intel Xeon).", "Together these used 70 vCPU-hours."]}}